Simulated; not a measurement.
{"material": "amorphous Al₀.₇Ga₀.₃O₁.₂₉N₀.₁₄ on 4H-SiC", "family": "amorphous insulators on GaN and silicon carbide", "design": {"channel": "4H-SiC", "host": "Al", "guest": "Ga", "share": 0.3, "nitrogen": 0.1}, "what": "one cell of amorphous Al₀.₇Ga₀.₃O₁.₂₉N₀.₁₄", "formula": "Al36Ga15N7O66", "method": "Quenched from the melt with the learned potential PET-MAD, which also gave the vibrations, and relaxed with its cell in r²SCAN (our DFT code). The gap with vibrations is from one snapshot, so its difference from the gap at rest is noisy. A gap is at Γ. It passes over one filled level for every 20 anions, and up to as many empty ones that are spread over fewer than ten atoms. The optical permittivity is from r²SCAN in VASP.", "check_against_measurements": {"summary": "Barriers for holes were compared with 18 photoemission values from three groups, mostly of simple oxides on GaN. A change of insulator within one group's values was 0.63 eV off, against 1.03 eV for predicting no change, but among the metal oxides alone it was hardly better than predicting no change. Barriers for electrons failed the same check (1.6 eV off, no better than no change), and oxynitrides, the interface's own dipole and the other properties are unchecked.", "properties": {"barrier for holes": {"bar": "missed, with an error in a change of 0.63 eV, where 0.5 was allowed and predicting no change gives 1.03", "least_change_taken_as_resolved": "0.65 eV"}}, "failed": {"barrier for electrons": "an error in a change of 1.63 eV, against a bar of 0.50 and 1.60 for predicting no change"}}, "known_limit": "Against 12 measured cases on GaN and SiC, ten of this method's conduction edges were within about 0.8 eV, as often high as low. MgO's was about 3 eV too low, and that of an oxide of Al and Ti 1.5 eV too high. So a change in the barrier for electrons between insulators was no better than predicting none.", "caveats": ["By our own rule, a cell is partly crystallised if its cations' strongest Bragg peak is over half a perfect crystal's. Glassy ones have 0.15 to 0.4 of it, and some lie between.", "The hybrid's gaps of these glasses can miss those of real films by about 2 eV either way. Silica's is 9.9 eV against a measured 8.9 (Afanas'ev and Stesmans, 2000), and MgO's barriers on GaN are 2.3 eV for holes and 0.1 for electrons, against a measured 1.2 and 2.8 (Supardan and colleagues, 2019)."], "quench_ps": 14.4, "partly_crystallised": false, "gap_ev": {"r2scan": 3.532, "hse06": 4.562, "dielectric_dependent_pbe0": 6.078, "dielectric_dependent_pbe0_with_vibrations": 5.907}, "cations": {"Al": {"anions_around": 4.417, "median_bond_angstrom": 1.815}, "Ga": {"anions_around": 4.333, "median_bond_angstrom": 1.908}}, "largest_force_left_ev_angstrom": 0.066, "structure_from_learned_potential": {"lattice_angstrom": [[11.341, 0.0, 0.0], [0.0, 11.341, 0.0], [0.0, 0.0, 11.341]], "sites_fractional": [["O", 0.2643, 0.6942, 0.6504], ["O", 0.6134, 0.9671, 0.0002], ["Ga", 0.2067, 0.5049, 0.3102], ["O", 0.8262, 0.9593, 0.6513], ["Al", 0.0498, 0.8941, 0.4214], ["O", 0.1691, 0.6355, 0.0697], ["O", 0.479, 0.0912, 0.8244], ["Al", 0.4922, 0.2436, 0.8437], ["Al", 0.9106, 0.2765, 0.0925], ["O", 0.4366, 0.3043, 0.7001], ["O", 0.0021, 0.0348, 0.3713], ["O", 0.413, 0.4934, 0.5486], ["Ga", 0.6363, 0.1766, 0.4799], ["Al", 0.3014, 0.2604, 0.6365], ["O", 0.1678, 0.1797, 0.8913], ["Al", 0.2473, 0.8673, 0.9038], ["O", 0.4013, 0.0806, 0.1085], ["Ga", 0.8465, 0.7976, 0.1746], ["O", 0.059, 0.5839, 0.2803], ["Al", 0.3242, 0.6877, 0.0981], ["O", 0.1476, 0.7441, 0.8822], ["O", 0.6637, 0.3431, 0.2234], ["O", 0.0548, 0.3215, 0.0632], ["Al", 0.4495, 0.0836, 0.3112], ["O", 0.5917, 0.5826, 0.3554], ["O", 0.1476, 0.8253, 0.3166], ["Al", 0.7299, 0.6444, 0.3986], ["O", 0.0086, 0.254, 0.5012], ["N", 0.768, 0.1451, 0.3947], ["N", 0.4013, 0.8413, 0.8507], ["O", 0.1845, 0.5087, 0.4787], ["Al", 0.8012, 0.0307, 0.0047], ["Al", 0.3998, 0.2424, 0.1128], ["O", 0.3869, 0.6112, 0.978], ["O", 0.0545, 0.5968, 0.7524], ["O", 0.9392, 0.8082, 0.4732], ["Al", 0.4166, 0.3398, 0.3955], ["Al", 0.8222, 0.5473, 0.0172], ["O", 0.898, 0.2712, 0.7404], ["O", 0.3788, 0.4699, 0.3162], ["Al", 0.5202, 0.9509, 0.876], ["O", 0.8242, 0.4982, 0.8603], ["Ga", 0.4705, 0.6876, 0.8478], ["Ga", 0.2971, 0.8572, 0.4231], ["O", 0.9571, 0.6445, 0.9491], ["O", 0.2984, 0.2894, 0.4834], ["Al", 0.4553, 0.0542, 0.6028], ["O", 0.9381, 0.1217, 0.0178], ["Al", 0.5707, 0.0815, 0.0926], ["O", 0.5067, 0.7141, 0.6821], ["Al", 0.8574, 0.8061, 0.6014], ["O", 0.1077, 0.9442, 0.9418], ["Al", 0.0191, 0.2295, 0.6627], ["Al", 0.3027, 0.5962, 0.5353], ["O", 0.9487, 0.2126, 0.2386], ["O", 0.5418, 0.2352, 0.0414], ["O", 0.5686, 0.3339, 0.4585], ["N", 0.8357, 0.9602, 0.1795], ["O", 0.7973, 0.3067, 0.9905], ["Al", 0.9067, 0.6111, 0.7931], ["Al", 0.1199, 0.7101, 0.2068], ["O", 0.5822, 0.0376, 0.2468], ["O", 0.802, 0.4966, 0.3985], ["O", 0.3456, 0.9663, 0.3097], ["O", 0.3087, 0.1066, 0.6438], ["Al", 0.6624, 0.3362, 0.0732], ["Ga", 0.603, 0.6412, 0.0698], ["O", 0.2215, 0.8896, 0.739], ["N", 0.794, 0.7091, 0.7306], ["O", 0.3829, 0.3244, 0.929], ["Ga", 0.1883, 0.3179, 0.9638], ["Ga", 0.6593, 0.4244, 0.3539], ["O", 0.4802, 0.6844, 0.1698], ["Al", 0.128, 0.7378, 0.7212], ["Al", 0.0093, 0.8117, 0.9692], ["Al", 0.3742, 0.8121, 0.6855], ["N", 0.8741, 0.8973, 0.915], ["O", 0.2651, 0.3133, 0.1144], ["O", 0.6332, 0.9056, 0.7767], ["O", 0.0515, 0.074, 0.6911], ["Ga", 0.2744, 0.9802, 0.1602], ["O", 0.6097, 0.1046, 0.6291], ["O", 0.7664, 0.6903, 0.0758], ["Al", 0.188, 0.0064, 0.6461], ["Al", 0.496, 0.4484, 0.6635], ["O", 0.7249, 0.1354, 0.1085], ["Al", 0.4375, 0.6196, 0.312], ["Ga", 0.6604, 0.4761, 0.8453], ["O", 0.879, 0.4602, 0.1359], ["O", 0.3678, 0.7053, 0.4352], ["O", 0.0071, 0.7931, 0.1262], ["Ga", 0.1326, 0.2511, 0.1968], ["O", 0.4543, 0.5183, 0.7988], ["N", 0.1397, 0.0812, 0.1489], ["O", 0.6139, 0.712, 0.9181], ["O", 0.6379, 0.3113, 0.8212], ["O", 0.1744, 0.9297, 0.5115], ["O", 0.2021, 0.4685, 0.9006], ["O", 0.1552, 0.311, 0.6508], ["O", 0.8298, 0.6886, 0.2918], ["Al", 0.6533, 0.6696, 0.6525], ["Al", 0.358, 0.4752, 0.9097], ["Al", 0.1123, 0.596, 0.9269], ["O", 0.4063, 0.9097, 0.5698], ["Al", 0.7071, 0.0284, 0.7217], ["O", 0.4825, 0.1109, 0.4586], ["O", 0.2773, 0.6475, 0.2453], ["O", 0.1387, 0.3524, 0.323], ["O", 0.7168, 0.7293, 0.5229], ["N", 0.647, 0.4906, 0.0137], ["O", 0.2855, 0.8441, 0.0688], ["O", 0.0009, 0.8219, 0.6947], ["Al", 0.0888, 0.0914, 0.9869], ["Al", 0.7352, 0.0713, 0.2543], ["O", 0.4216, 0.235, 0.273], ["Ga", 0.9061, 0.5384, 0.2738], ["Al", 0.7883, 0.2543, 0.8429], ["Ga", 0.7412, 0.8049, 0.8586], ["Al", 0.9251, 0.1724, 0.3958], ["Al", 0.1468, 0.3485, 0.4854], ["Ga", 0.9856, 0.0341, 0.2046], ["Ga", 0.9482, 0.9601, 0.7661], ["O", 0.7618, 0.1007, 0.8505], ["O", 0.6405, 0.5122, 0.6797]]}, "structure_after_r2scan": {"lattice_angstrom": [[11.315, -0.01, 0.253], [-0.01, 11.05, -0.235], [0.253, -0.235, 11.646]], "sites_fractional": [["O", 0.2683, 0.6906, 0.651], ["O", 0.5716, 0.9631, 0.9974], ["Ga", 0.2017, 0.5172, 0.3118], ["O", 0.8308, 0.956, 0.654], ["Al", 0.0527, 0.9025, 0.4277], ["O", 0.1721, 0.6284, 0.0723], ["O", 0.4717, 0.0848, 0.7927], ["Al", 0.4851, 0.2424, 0.8201], ["Al", 0.9172, 0.2896, 0.0907], ["O", 0.4363, 0.2979, 0.6826], ["O", 0.0046, 0.0481, 0.3842], ["O", 0.4107, 0.4883, 0.544], ["Ga", 0.6383, 0.1754, 0.4814], ["Al", 0.2921, 0.2626, 0.6288], ["O", 0.192, 0.1558, 0.9089], ["Al", 0.241, 0.8608, 0.9061], ["O", 0.3999, 0.0811, 0.1465], ["Ga", 0.8385, 0.7974, 0.1695], ["O", 0.0529, 0.5886, 0.2784], ["Al", 0.3238, 0.6877, 0.103], ["O", 0.1462, 0.7276, 0.8767], ["O", 0.6743, 0.3491, 0.2176], ["O", 0.0677, 0.3253, 0.0613], ["Al", 0.4525, 0.0858, 0.3227], ["O", 0.5923, 0.5851, 0.3555], ["O", 0.1066, 0.8575, 0.2832], ["Al", 0.73, 0.6471, 0.3976], ["O", 0.0034, 0.268, 0.4996], ["N", 0.767, 0.1631, 0.3844], ["N", 0.3952, 0.8361, 0.8499], ["O", 0.1813, 0.5207, 0.4773], ["Al", 0.8172, 0.0446, 0.9918], ["Al", 0.4028, 0.2442, 0.1515], ["O", 0.3908, 0.6099, 0.9785], ["O", 0.0454, 0.5864, 0.7205], ["O", 0.9506, 0.8035, 0.4778], ["Al", 0.415, 0.3627, 0.4138], ["Al", 0.8157, 0.5412, 0.008], ["O", 0.8898, 0.2745, 0.7333], ["O", 0.3754, 0.4815, 0.3206], ["Al", 0.5092, 0.952, 0.8676], ["O", 0.8132, 0.4855, 0.8523], ["Ga", 0.4723, 0.6862, 0.8455], ["Ga", 0.3307, 0.8731, 0.4517], ["O", 0.956, 0.6268, 0.9355], ["O", 0.2918, 0.2936, 0.4832], ["Al", 0.4602, 0.065, 0.6211], ["O", 0.9462, 0.132, 0.0118], ["Al", 0.5649, 0.0757, 0.1016], ["O", 0.5103, 0.7104, 0.6827], ["Al", 0.8675, 0.799, 0.6043], ["O", 0.1018, 0.9328, 0.9505], ["Al", 0.0126, 0.2351, 0.6529], ["Al", 0.3047, 0.5988, 0.5295], ["O", 0.949, 0.2406, 0.2386], ["O", 0.5338, 0.2359, 0.0635], ["O", 0.5705, 0.3426, 0.4692], ["N", 0.8509, 0.9613, 0.1925], ["O", 0.7963, 0.3036, 0.9936], ["Al", 0.905, 0.5924, 0.7815], ["Al", 0.1085, 0.7135, 0.199], ["O", 0.5871, 0.0388, 0.2521], ["O", 0.8039, 0.4975, 0.3924], ["O", 0.347, 0.9627, 0.3234], ["O", 0.3014, 0.1073, 0.6399], ["Al", 0.6565, 0.3373, 0.0732], ["Ga", 0.5974, 0.6431, 0.0638], ["O", 0.2219, 0.8904, 0.7444], ["N", 0.7982, 0.7024, 0.7277], ["O", 0.3838, 0.3215, 0.9133], ["Ga", 0.2112, 0.3051, 0.9705], ["Ga", 0.6656, 0.4154, 0.3557], ["O", 0.4767, 0.6858, 0.1704], ["Al", 0.1246, 0.7243, 0.719], ["Al", 0.0004, 0.8038, 0.9612], ["Al", 0.3739, 0.8086, 0.692], ["N", 0.8711, 0.8973, 0.9114], ["O", 0.2741, 0.314, 0.1212], ["O", 0.6344, 0.9075, 0.7781], ["O", 0.0492, 0.079, 0.6908], ["Ga", 0.2716, 0.9754, 0.1767], ["O", 0.6225, 0.1093, 0.6283], ["O", 0.7599, 0.6911, 0.0694], ["Al", 0.1847, 0.0019, 0.6519], ["Al", 0.5028, 0.4434, 0.6476], ["O", 0.7214, 0.1166, 0.0992], ["Al", 0.4446, 0.6261, 0.3112], ["Ga", 0.6462, 0.4773, 0.8425], ["O", 0.8828, 0.4651, 0.1225], ["O", 0.3743, 0.7101, 0.4364], ["O", 0.9952, 0.7737, 0.1094], ["Ga", 0.1248, 0.2558, 0.1983], ["O", 0.4597, 0.5121, 0.7918], ["N", 0.1384, 0.079, 0.1572], ["O", 0.6162, 0.7028, 0.9103], ["O", 0.6314, 0.3053, 0.8227], ["O", 0.1808, 0.9211, 0.5133], ["O", 0.2034, 0.4599, 0.898], ["O", 0.1479, 0.3178, 0.6487], ["O", 0.8227, 0.6907, 0.2848], ["Al", 0.6595, 0.6651, 0.6513], ["Al", 0.3586, 0.4747, 0.902], ["Al", 0.1132, 0.5848, 0.9412], ["O", 0.4174, 0.9103, 0.5844], ["Al", 0.7102, 0.0314, 0.721], ["O", 0.4866, 0.104, 0.47], ["O", 0.2655, 0.6658, 0.2494], ["O", 0.1435, 0.3581, 0.3252], ["O", 0.7237, 0.7277, 0.5266], ["N", 0.6416, 0.4878, 0.0099], ["O", 0.2834, 0.8432, 0.0705], ["O", 0.0074, 0.8236, 0.6964], ["Al", 0.0944, 0.0846, 0.0014], ["Al", 0.7415, 0.0762, 0.2483], ["O", 0.4308, 0.2451, 0.2994], ["Ga", 0.9025, 0.5377, 0.2644], ["Al", 0.7868, 0.2646, 0.8437], ["Ga", 0.7397, 0.8052, 0.8525], ["Al", 0.9253, 0.1897, 0.3865], ["Al", 0.1425, 0.3575, 0.4837], ["Ga", 0.0086, 0.9916, 0.2263], ["Ga", 0.9464, 0.9648, 0.7663], ["O", 0.7668, 0.103, 0.8495], ["O", 0.6451, 0.5045, 0.6732]]}, "run_times": ["r²SCAN and HSE06 on the channel's crystal in our DFT code (8 atoms): 8 s on 16 vCPUs (Intel Xeon).", "melt, quench and vibrations of the glass with PET-MAD, 6 runs (124 atoms): 2,344 to 2,467 s each on 4 vCPUs (AMD EPYC).", "r²SCAN relaxation of the glass in our DFT code, 6 runs (124 atoms): 138 to 359 s each on 16 vCPUs (AMD EPYC).", "levels of the glass in our DFT code, once with HSE06 and twice with dielectric-dependent PBE0, 6 runs (124 atoms): 211 to 644 s each on 16 vCPUs (AMD EPYC, Intel Xeon).", "melt and quench of the insulator on the channel with PET-MAD, 10 runs (301 atoms): 764 to 3,378 s each on 16 vCPUs (AMD EPYC, Intel Xeon).", "r²SCAN relaxation of the stack in our DFT code, 10 runs (397 atoms): 157 to 573 s each on 16 vCPUs (AMD EPYC, Intel Xeon)."]}